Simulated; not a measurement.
{"formula": "Zr2Pd9Ag", "space_group": "P4/mmm", "property": "orbital make-up of the electronic states", "method": {"name": "r²SCAN, with Löwdin's projections of the states", "program": "our DFT code", "known_error": "In our tests on 61 crystals, our DFT code and VASP agreed within 0.05 eV on a centre and 1 point on a share nine times in ten, but another choice of orbitals often changes a share by 10 to 60% of itself, and typically moves a centre by 0.1 eV, or by 0.3 for an early metal's d and 0.7 for a metal's p."}, "notes": ["Our DFT code projects the states on free atoms' orbitals, made orthogonal by Löwdin's method, and our own script averages over energy, so counts and shares are approximate.", "A shell's centre is the mean energy of the middle 80% of its filled states, over all its element's atoms, and its marks are the means around their 10% and 90% points. Its count includes its share of the bonds, so a formally empty shell has one too.", "Energies are from the Fermi level, and states are counted down to −12 eV, or −17 for Zr 4d. A shell may have gaps between its marks, so its centre is a mean and needn't be a level. Weight in a distant band can pull a mark far out, and the centre too.", "Densities of states are of both spins, and are converged to about 5%, except beside narrow peaks and in dips. Those at the Fermi level are averaged over about 0.1 eV, so beside a steep edge they take in its tail.", "The rest of the states lies in shells that aren't named, such as most elements' outer s, or in no orbital, as between the atoms. Most metals' empty p shells aren't projected on, so their neighbours' counts and shares take in part of that weight."], "structure": {"cell": {"a": 3.992, "c": 11.946}, "sites": [["Zr", "2g", 0, 0, 0.3278], ["Pd", "1c", 0.5, 0.5, 0], ["Pd", "2e", 0, 0.5, 0.5], ["Pd", "2h", 0.5, 0.5, 0.3358], ["Pd", "4i", 0, 0.5, 0.17], ["Ag", "1a", 0, 0, 0]], "relaxed_in": "r²SCAN", "starting_structure": "a calculated one from the Alexandria database"}, "values": {"filled_shells": {"Zr 4d": {"electrons_per_atom": 2.7, "centre_eV": -3.09, "lower_mark_eV": -5.0, "upper_mark_eV": -0.7}, "Pd 4d": {"electrons_per_atom": 9.3, "centre_eV": -2.76, "lower_mark_eV": -4.7, "upper_mark_eV": -0.9}, "Ag 4d": {"electrons_per_atom": 9.8, "centre_eV": -4.13, "lower_mark_eV": -5.1, "upper_mark_eV": -1.9}}, "states_at_the_fermi_level_per_eV_per_atom": 0.36, "mean_states_per_eV_per_atom_in_ranges_from_the_fermi_level": {"−1.5 to 0 eV": 1.15, "−0.3 to 0 eV": 0.75, "0 to 0.3 eV": 0.23, "0 to 1.5 eV": 0.18}, "shares_at_the_fermi_level_percent": {"Pd 4d": 65, "Zr 4d": 11, "Ag 4d": 2, "the rest": 21}, "states_at_the_fermi_level_per_eV_per_atom_of_its_element": {"Zr 4d": 0.25, "Pd 4d": 0.31, "Ag 4d": 0.093}}, "ground_state": {"method": "r²SCAN", "program": "our DFT code", "energy_above_hull_meV_per_atom": 1, "magnetic_order": "none"}, "notes_on_the_results": {"notes": ["Within 1.5 eV of the Fermi level the density of states, per eV and atom and averaged over about 0.1 eV, is highest (1.63) at −1.45 eV. Within 1.5 eV of the Fermi level it is lowest (0.057) at +1.20 eV."]}, "run_times": {"this_property": ["Our DFT code, r²SCAN single point with density of states (12 atoms, 243 k-points, 1,734-point k-mesh for the density of states): 22 s on 16 vCPUs (AMD EPYC)."]}}